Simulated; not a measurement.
{"material": "amorphous Ti₅₄Hf₃₇Zr₉ oxide", "family": "amorphous high-κ oxides", "design": {"base": "Ti", "second": "Hf", "second_percent": 37, "third": "Zr", "third_percent": 9, "fourth": null, "fourth_percent": 0, "nitrogen": 0}, "nominal_atomic_percent": {"Hf": 12.33, "O": 66.67, "Ti": 18.0, "Zr": 3.0}, "method": "One cell of this glass, which learned potentials quenched from the melt and DFT then relaxed. One cell's values scatter about the glass's. Springs kept the hot anions from pairing. So fast a quench leaves more disorder than a real glass has, and the composition may really crystallise or unmix. VASP then calculated the cells in r²SCAN+rVV10 at one k-point, without spin. A cell counts as relaxed if no force is over 0.15 eV/Å. A learned potential proposes how the ions follow a strain or a field, and directions in which it slides are pinned. That can leave one cell's modulus a fifth too high. The moduli are Voigt's averages, an upper bound. Neighbours are counted within 1.32 times the cation's usual distance to its three nearest anions, and their means are over the cations. The mean bond length averages each kind of bond's median. The formation energy is from the elements' crystals and molecules, whose runs had their own cutoff and k-meshes, with no correction. The electrons' responses are plain r²SCAN's. The spectrum is of independent electrons on a finer mesh, with the empty bands raised by HSE06's shift. Tauc's line is fitted where α is 30,000 to 200,000 per cm, and no gap is given where it ends well below the cells' lowest transitions. The index is at 633 nm, from ε∞ in a finite field, with that spectrum's dispersion.", "check_against_measurements": {"summary": "Against measurements on dense films and bulk glasses of oxides and oxynitrides, this method's mean error, and its root-mean-square error in a change, were: density 1% low and 5% (45 cases); Young's modulus 18% low and 21% (29 cases); index 1% high and 3% (34 cases); dielectric constant κ 3% low and 37% (76 cases); Tauc gap 13% low and 23% (31 cases, and 1 with no value). Over amorphous materials of all sorts, they were 1% high and 2% for 50 bond lengths, and 1% high and 13% for 53 coordination numbers. No formation energy or thermal conductivity was compared.", "properties": {"density": {"bar": "met", "least_change_taken_as_resolved": "12%"}, "Young's modulus": {"bar": "missed, with an error in a change of 21% (23% among films), against a bar of 11% and 64% for predicting no change", "least_change_taken_as_resolved": "26%"}, "refractive index": {"bar": "missed, with an error in a change of 4.1% among films, against a bar of 3.5% and 19% for predicting no change", "least_change_taken_as_resolved": "7%"}, "dielectric constant κ": {"bar": "missed, with an error in a change of 37% (45% among films), against a bar of 15% and 90% for predicting no change", "least_change_taken_as_resolved": "57%"}, "Tauc gap": {"bar": "missed, with an error in a change of 23%, against a bar of 9% and 39% for predicting no change", "least_change_taken_as_resolved": "26%"}, "mean bond length": {"bar": "missed, with an error in a change of 2.7% among films, against a bar of 2% and 22% for predicting no change", "least_change_taken_as_resolved": "4%"}, "mean coordination number": {"bar": "missed, with an error in a change of 13% (15% among films), against a bar of 10% and 69% for predicting no change", "least_change_taken_as_resolved": "17%"}}}, "atoms_in_the_cell": {"Hf": 12, "O": 66, "Ti": 18, "Zr": 3}, "density_g_per_cm3": 6.131, "youngs_modulus_gpa": 127.069, "mean_coordination": 5.97, "mean_bond_length_angstrom": 2.025, "formation_energy_ev_per_atom": -3.484, "static_dielectric_constant": 21.449, "refractive_index": 2.247, "tauc_gap_ev": 4.064, "bulk_modulus_gpa": 116.892, "shear_modulus_gpa": 48.175, "electronic_dielectric_constant": 4.817, "hse06_gap_between_levels_at_gamma_ev": 3.739, "failures": [], "structure_from_the_learned_potential": {"cubic_cell_side_angstrom": 10.555, "positions_angstrom": {"Hf": [[7.654, 8.536, 7.532], [9.113, 0.436, 5.326], [1.71, 4.399, 8.69], [6.271, 7.195, 2.28], [6.969, 5.623, 5.196], [0.469, 7.868, 9.135], [3.731, 1.614, 8.266], [8.809, 5.029, 8.191], [1.337, 8.823, 1.406], [5.564, 4.023, 2.611], [6.876, 3.675, 10.358], [1.14, 2.418, 3.445]], "O": [[4.421, 8.777, 5.829], [5.641, 5.869, 3.667], [3.752, 5.041, 1.88], [2.181, 8.673, 10.15], [4.441, 3.667, 4.364], [8.775, 5.197, 6.138], [8.246, 1.08, 3.535], [5.7, 0.338, 4.343], [3.072, 0.664, 6.435], [1.683, 8.265, 7.508], [0.118, 0.671, 3.88], [7.586, 7.595, 0.738], [4.963, 7.574, 0.63], [10.154, 2.286, 1.866], [2.818, 1.3, 3.721], [3.698, 2.984, 6.612], [1.906, 4.201, 4.243], [0.078, 0.068, 6.736], [3.807, 9.944, 8.412], [3.252, 6.314, 4.706], [0.613, 3.772, 10.401], [8.793, 1.87, 6.716], [5.594, 1.464, 7.362], [3.087, 9.929, 1.691], [10.066, 9.015, 2.369], [0.044, 5.906, 8.96], [0.257, 7.167, 0.598], [2.073, 5.048, 6.82], [0.549, 0.206, 0.925], [9.676, 8.035, 7.429], [6.047, 8.575, 9.023], [2.608, 5.771, 9.831], [5.622, 5.343, 9.564], [9.697, 9.202, 9.782], [7.161, 1.704, 9.774], [5.013, 3.326, 0.615], [8.078, 6.594, 3.578], [4.924, 8.383, 3.418], [7.708, 6.708, 8.497], [1.631, 1.984, 8.709], [3.808, 0.96, 10.3], [2.234, 7.509, 2.712], [10.429, 3.8, 7.651], [1.034, 5.065, 1.965], [0.388, 6.605, 5.205], [8.188, 0.208, 1.194], [9.877, 1.495, 9.453], [7.881, 10.421, 8.327], [3.531, 3.544, 9.153], [5.552, 10.445, 1.261], [5.062, 1.928, 2.722], [1.961, 8.981, 5.12], [2.165, 2.241, 1.48], [5.359, 5.248, 6.366], [9.966, 3.441, 4.184], [8.662, 4.665, 10.205], [7.231, 3.89, 4.008], [7.242, 2.702, 1.714], [6.875, 7.62, 5.859], [9.551, 8.946, 4.972], [6.5, 5.324, 1.349], [9.14, 4.897, 2.019], [7.321, 3.641, 8.23], [0.927, 2.43, 5.845], [7.285, 9.019, 3.245], [7.431, 10.004, 5.942]], "Ti": [[6.055, 9.17, 4.856], [6.617, 0.79, 2.388], [3.681, 1.143, 1.618], [8.724, 0.153, 9.932], [8.653, 3.437, 2.865], [6.502, 7.06, 9.988], [3.767, 4.668, 5.839], [4.085, 4.854, 10.436], [0.191, 1.764, 7.351], [0.409, 8.169, 6.007], [9.729, 0.44, 2.255], [2.382, 5.548, 2.954], [0.796, 1.973, 0.053], [8.88, 8.162, 3.482], [10.278, 5.359, 0.642], [3.297, 8.005, 4.226], [3.029, 9.454, 6.805], [7.257, 1.747, 7.929]], "Zr": [[4.248, 9.362, 10.353], [0.275, 4.545, 5.691], [4.263, 1.726, 4.959]]}}, "structure_relaxed_by_dft": {"cubic_cell_side_angstrom": 10.548, "positions_angstrom": {"Hf": [[7.643, 8.532, 7.521], [9.113, 0.45, 5.327], [1.705, 4.402, 8.688], [6.274, 7.184, 2.264], [6.965, 5.619, 5.185], [0.47, 7.856, 9.126], [3.717, 1.607, 8.27], [8.803, 5.019, 8.186], [1.331, 8.809, 1.404], [5.555, 4.02, 2.615], [6.868, 3.665, 10.356], [1.155, 2.418, 3.448]], "O": [[4.427, 8.801, 5.819], [5.643, 5.868, 3.659], [3.746, 5.034, 1.9], [2.182, 8.658, 10.143], [4.45, 3.661, 4.379], [8.77, 5.195, 6.133], [8.259, 1.11, 3.535], [5.718, 0.346, 4.333], [3.054, 0.672, 6.438], [1.671, 8.264, 7.501], [0.13, 0.672, 3.876], [7.585, 7.582, 0.714], [4.963, 7.567, 0.629], [10.163, 2.279, 1.862], [2.833, 1.31, 3.727], [3.679, 2.986, 6.622], [1.922, 4.199, 4.251], [0.071, 0.073, 6.735], [3.79, 9.94, 8.406], [3.262, 6.316, 4.699], [0.607, 3.775, 10.394], [8.779, 1.868, 6.72], [5.578, 1.467, 7.332], [3.078, 9.924, 1.694], [10.06, 9.011, 2.368], [0.041, 5.893, 8.952], [0.248, 7.155, 0.601], [2.065, 5.056, 6.818], [0.575, 0.212, 0.945], [9.665, 8.03, 7.425], [6.039, 8.57, 8.994], [2.603, 5.771, 9.839], [5.616, 5.325, 9.544], [9.731, 9.22, 9.795], [7.144, 1.689, 9.763], [4.999, 3.316, 0.616], [8.074, 6.577, 3.556], [4.934, 8.366, 3.416], [7.7, 6.702, 8.477], [1.629, 1.978, 8.704], [3.8, 0.956, 10.295], [2.232, 7.502, 2.706], [10.421, 3.793, 7.648], [1.02, 5.064, 1.97], [0.376, 6.611, 5.178], [8.187, 0.218, 1.202], [9.868, 1.499, 9.477], [7.887, 10.405, 8.321], [3.52, 3.54, 9.153], [5.546, 10.433, 1.266], [5.065, 1.93, 2.718], [1.958, 8.976, 5.117], [2.169, 2.249, 1.484], [5.357, 5.253, 6.364], [9.973, 3.439, 4.18], [8.644, 4.668, 10.197], [7.224, 3.887, 4.007], [7.228, 2.696, 1.706], [6.88, 7.621, 5.827], [9.546, 8.958, 4.963], [6.479, 5.315, 1.336], [9.121, 4.848, 2.017], [7.311, 3.631, 8.233], [0.922, 2.426, 5.832], [7.297, 9.02, 3.229], [7.433, 10.001, 5.939]], "Ti": [[6.058, 9.165, 4.846], [6.616, 0.785, 2.387], [3.684, 1.146, 1.628], [8.712, 0.15, 9.934], [8.64, 3.397, 2.877], [6.488, 7.051, 9.962], [3.762, 4.664, 5.844], [4.084, 4.849, 10.431], [0.206, 1.77, 7.345], [0.4, 8.175, 5.995], [9.744, 0.436, 2.256], [2.373, 5.546, 2.957], [0.789, 1.977, 0.07], [8.883, 8.143, 3.484], [10.259, 5.349, 0.641], [3.297, 8.004, 4.215], [3.019, 9.454, 6.797], [7.244, 1.742, 7.918]], "Zr": [[4.224, 9.356, 10.343], [0.271, 4.552, 5.685], [4.279, 1.724, 4.985]]}}, "run_times": ["melt and quench on the learned potential PET-MAD-S 1.6 (with VASP's single points, to correct its pressure), 6 runs (99 to 102 atoms): 3,931 to 5,032 s each on 4 vCPUs (AMD EPYC, Intel Xeon).", "r²SCAN+rVV10 relaxation in VASP, 6 runs (99 to 102 atoms): 223 to 1,346 s each on 16 vCPUs (AMD EPYC, Intel Xeon).", "r²SCAN response to a field in VASP, 4 runs (99 to 102 atoms): 958 to 1,740 s each on 16 vCPUs (AMD EPYC, Intel Xeon).", "r²SCAN+rVV10 force constants in VASP, 4 runs (99 to 102 atoms): 817 to 1,574 s each on 16 vCPUs (AMD EPYC, Intel Xeon).", "r²SCAN+rVV10 elastic constants in VASP, 6 runs (99 to 102 atoms): 675 to 1,410 s each on 16 vCPUs (AMD EPYC, Intel Xeon).", "HSE06 levels in VASP, 4 runs (99 to 102 atoms): 178 to 280 s each on 16 vCPUs (AMD EPYC, Intel Xeon).", "r²SCAN optical spectrum in VASP, 4 runs (99 to 102 atoms): 627 to 855 s each on 16 vCPUs (AMD EPYC, Intel Xeon)."]}